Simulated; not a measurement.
{"formula": "CoSi2", "space_group": "Fm-3m", "property": "relaxed structure and ground state", "method": {"name": "optB86b-vdW", "program": "VASP 6.6.1", "in_general": "The crystal is relaxed with density functional theory in VASP, a plane-wave PAW code, using optB86b-vdW, a nonlocal van der Waals functional, with spin. DFT starts from a learned potential's guess (PET-MAD or PET-OMat) where that lies near the starting structure, and from the starting structure too where the guess goes far. A few collinear magnetic orders are tried wherever a moment survives, and the relaxation keeps the starting symmetry unless such an order lowers it. All this is at 0 K, for perfectly ordered crystals, without zero-point energy, spin–orbit coupling or a Hubbard U. VASP gives the energies, forces and stresses, and our own optimiser moves the atoms and the cell, with the stress corrected for the finite cutoff."}, "structure": {"cell": {"a": 5.345}, "sites": [["Co", "4a", 0, 0, 0], ["Si", "8c", 0.25, 0.25, 0.25]], "relaxed_in": "optB86b-vdW", "starting_structure": "a measured one from the Crystallography Open Database", "before_relaxation": {"space_group": "Fm-3m", "cell": {"a": 5.365}, "sites": [["Co", "4a", 0, 0, 0], ["Si", "8c", 0.25, 0.25, 0.25]]}}, "values": {"volume_Å3_per_atom": 12.73, "density_g_per_cm3": 5.01, "formation_energy_eV_per_atom": -0.459, "band_gap_eV": 0.0, "magnetic_order": "none"}, "measured": ["Measured at an unlisted temperature: a = 5.365 Å (Comptes Rendus Hebdomadaires des Seances de l'Academie des Sciences 231, 626, 1950; COD 1008148). The relaxed volume is 1.1% smaller."], "notes_on_the_results": {"notes": ["Relaxed CoSi₂: space group Fm-3m, 3 atoms in the primitive cell, 12.73 Å³ per atom, 5.01 g/cm³", "Neighbours: Co has 8 Si at 2.31 Å [cube]. Si has 4 Co at 2.31 Å and 6 Si at 2.67 Å. The shortest Co–Co distance is 3.78 Å.", "Formation energy: −0.459 eV per atom, from ferromagnetic hcp Co (space group P6_3/mmc) and Si (space group Fd-3m).", "Magnetism: no moments. No lower state came from starting with parallel spins.", "Band gap (optB86b-vdW): none, so it is a metal. The density of states at the Fermi level, averaged over about 0.1 eV, is 0.34 per eV per atom."]}, "run_times": {"this_calculation": ["VASP, optB86b-vdW single point, 4 runs (3 atoms, light settings): from 16 s (9×9×9 k-mesh) to 19 s (9×9×9 k-mesh, spin-polarised) on 16 vCPUs, summing to 72 s.", "The learned potential PET-OMat, finite-difference Hessian to precondition DFT's relaxation, 2 runs (3 atoms): 9 to 10 s each on 4 vCPUs (AMD EPYC).", "VASP, optB86b-vdW relaxation, 2 runs (3 atoms, 3 steps): 40 s (8×8×8 k-mesh) and 63 s (14×14×14 k-mesh) on 16 vCPUs.", "VASP, optB86b-vdW single point with band energies (3 atoms, 11×11×11 k-mesh, bands at 108 k-points): 20 s on 16 vCPUs (AMD EPYC).", "Together these used 53 vCPU-minutes."]}}